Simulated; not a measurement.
{"formula": "NbAl3", "space_group": "I4/mmm", "property": "surface energy and work function", "of": {"face": "(1 1 2)", "termination": "NbAl3, with NbAl3 at 2.29 Å beneath it as cut"}, "method": {"name": "r²SCAN on a slab", "program": "dft", "known_error": "In our r²SCAN tests, work functions were 0.2 eV too low on average and up to 0.7 (37 faces of 16 crystals), and five elements' mean surface energies within 21% of measurement; compounds' are untested."}, "notes": ["The surface stress is rough: in our test on one face of a metal, it went from 0.8 to 1.9 N/m with the mesh and the thickness.", "The cut breaks 21.8 Al–Al (2.71 to 2.88 Å) and 21.8 Nb–Al (2.71 to 2.88 Å) bonds per nm², for the two new faces together.", "The slab is bare and stoichiometric. A learned potential (PET-OMat) chose its cut and starting positions, from which r²SCAN relaxed it. A reconstruction may have been missed, and no other thickness was tried."], "values": {"surface_energy_J_per_m2": 1.82, "work_function_eV": 4.3, "tensile_surface_stress_averaged_over_directions_N_per_m": 2.2, "outer_atoms_move_out_from_slab_middle_A": {"Al": {"least": 0.0, "greatest": 0.19}, "Nb": -0.07}}, "structure": {"cell": {"a": 3.834, "c": 8.577}, "sites": [["Nb", "2a", 0, 0, 0], ["Al", "2b", 0, 0, 0.5], ["Al", "4d", 0, 0.5, 0.25]], "relaxed_in": "r²SCAN", "starting_structure": "a calculated one from the Materials Project", "slab": {"atoms": 28, "thickness_A": 16.0, "surface_cell": {"a": 5.07, "b": 5.42, "gamma": 90.0}}}, "ground_state": {"method": "r²SCAN", "program": "dft", "energy_above_hull_meV_per_atom": 0, "magnetic_order": "none"}, "run_times": {"this_property": ["The learned potential PET-OMat, screening and relaxations of candidate slabs, 3 runs (at most 112 atoms): from 21 s (1 face) to 87 s (13 faces) on 16 vCPUs (AMD EPYC), summing to 2.2 min.", "r²SCAN relaxation in a fixed cell, 4 runs (cell with vacuum): from 38 s (16 atoms, 100 k-points, 5 steps) to 85 s (16 atoms, 100 k-points, 6 steps) on 16 vCPUs (AMD EPYC), summing to 4.3 min.", "r²SCAN single point, 4 runs: from 19 s (16 atoms, 225 k-points, cell with vacuum) to 39 s (32 atoms, 88 k-points, cell with vacuum) on 16 vCPUs (AMD EPYC), summing to 1.7 min.", "r²SCAN single point, 4 runs: from 9 s (4 atoms, 3,600 k-points) to 31 s (16 atoms, 225 k-points, cell with vacuum) on 4 vCPUs, summing to 90 s.", "Together these used 2.3 vCPU-hours.", "These runs were for 4 cuts of its faces together."]}}